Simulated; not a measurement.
{"formula": "Rb2Pa2S5", "space_group": "Cmce", "property": "Bader charges", "method": {"name": "r²SCAN+rVV10, with Bader's analysis of the density", "program": "our DFT code", "known_error": "In our tests on over 100 crystals, our DFT code's and VASP's mean charges of an element differed by 0.01 e in the median, and by about 0.3 e at most, in perchlorates, where our DFT code's match a calculation with all the electrons."}, "notes": ["A Bader charge is not an oxidation state: in a salt it's usually smaller, and in an alloy it also counts how the atoms share the space.", "Our own script averages the atoms' charges, and gives any maximum of the density on a bond between two like atoms of a non-metal or metalloid to those atoms.", "The values leave out spin–orbit coupling.", "The remaining notes are on the crystal's structure and ground state.", "Few compounds of Pa have been made, so a missing competing phase is likelier than usual.", "A partly filled 5f shell has several states in r²SCAN, and a calculation can end in one that is up to 0.1 eV per atom above the lowest, with another gap and another ranking of the magnetic orders.", "r²SCAN puts the filled 5f levels of protactinium too high and the empty ones too low, so the real gap may be much wider than r²SCAN's.", "The ground state's two gaps alone don't show whether spin–orbit coupling has inverted the bands.", "r²SCAN+rVV10 can choose the wrong magnetic order, or give one to a crystal that really has none."], "caution": "The crystal's structure or ground state is in some doubt; see the notes after the results.", "values": {"mean_charges_e": {"Rb": 0.81, "Pa": 2.16, "S": -1.19}, "mean_basin_volumes_Å3": {"Rb": 27.2, "Pa": 19.1, "S": 27.9}}, "structure": {"cell": {"a": 15.939, "b": 7.631, "c": 7.634}, "sites": [["Rb", "8d", 0.2085, 0, 0], ["Pa", "8f", 0, 0.1599, 0.3401], ["S", "4a", 0, 0, 0], ["S", "16g", 0.1087, 0.146, 0.6458]], "relaxed_in": "r²SCAN+rVV10", "starting_structure": "a calculated one from the Alexandria database"}, "ground_state": {"method": "r²SCAN+rVV10", "program": "our DFT code", "energy_above_hull_meV_per_atom": 0, "magnetic_order": "ferromagnetic", "kind_of_order_is_decided_in_this_method": false}, "notes_on_the_results": {"notes": ["The remaining notes are on the crystal's structure and ground state.", "The ground state's moments on protactinium are the spins alone, without the orbital moments that spin–orbit coupling brings. The real moments on protactinium, and their order, may be quite different, or they may vanish.", "The magnetic order is undecided, since the lowest states are too close to rank with confidence."]}, "run_times": {"this_property": ["Our DFT code, r²SCAN+rVV10 single point with Bader charges (18 atoms, 144 k-points, spin-polarised): 46 s on 16 vCPUs (AMD EPYC)."]}}